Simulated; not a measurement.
{"formula": "Na2UF6", "space_group": "P321", "property": "band gap", "method": {"name": "HSE06, without phonons or spin–orbit coupling", "program": "dft", "known_error": "We have no test on such magnets, and in our tests on four magnetic dioxides of actinides HSE06 missed the measured gap by 0.3 eV on average."}, "notes": ["Whether the gap is direct is judged in the zone of the magnetic cell, which is twice as large as the crystal's primitive cell and folds its bands.", "Spin–orbit coupling, which is left out, splits a partly filled f shell, and may change this gap markedly.", "The remaining notes are on the crystal's structure and ground state.", "A real form can lie above another if it is made at high pressure or temperature. DFT can also misrank two forms, as r²SCAN puts rutile above anatase, and hcp Co above bcc.", "The ground state's moments on uranium are the spins alone, without the orbital moments that spin–orbit coupling brings. The real moments on uranium, and their order, may be quite different, or they may vanish.", "r²SCAN+U can choose the wrong magnetic order, or give one to a crystal that really has none."], "caution": "The crystal's structure or ground state is in some doubt; see the notes after the results.", "values": {"band_gap_eV": 3.49, "gap_type": "direct", "least_direct_gap_eV": 3.49, "band_gap_with_spin_orbit_eV": null, "sizes_of_the_largest_moments_within_atomic_spheres_μB": {"U": 1.68}}, "structure": {"cell": {"a": 5.935, "c": 3.744}, "sites": [["Na", "2d", "1/3", "2/3", 0.4282], ["U", "1a", 0, 0, 0], ["F", "3e", 0.6241, 0, 0], ["F", "3f", 0.2526, 0, 0.5]], "relaxed_in": "r²SCAN+U (U = 1 eV on uranium)", "starting_structure": "a calculated one from the Materials Project"}, "ground_state": {"method": "r²SCAN+U", "program": "dft", "energy_above_hull_meV_per_atom": 18, "band_gap_eV": 1.81, "band_gap_with_spin_orbit_eV": 1.6, "magnetic_order": "antiferromagnetic"}, "notes_on_the_results": {"notes": ["HSE06 with spin–orbit coupling isn't set up here for magnets. The change that the coupling makes in r²SCAN+U would leave a gap of 3.28 eV, but what it does to this partly filled shell there needn't hold in HSE06.", "The remaining notes are on the crystal's structure and ground state.", "The crystal lies 18 meV per atom above another structure of this formula, a measured one (COD 1001038) in space group P3.", "An order of the f orbitals strains the crystal by up to 0.7% and shifts atoms by up to 0.02 Å, which is averaged out in the structure that is given."]}, "run_times": {"this_property": ["HSE06 single point with band energies, 2 runs (18 atoms, 36 k-points, bands at 3 k-points, spin-polarised): 3.2 to 3.3 min each on 16 vCPUs (AMD EPYC).", "PBEsol+U single point, 2 runs (18 atoms, 16 k-points, spin-polarised): 9 to 54 s each on 4 vCPUs (AMD EPYC).", "PBEsol+U search for the lowest filling of the orbitals (18 atoms, 16 k-points, spin-polarised, light settings): 1.8 min on 4 vCPUs (AMD EPYC).", "Together these used 1.9 vCPU-hours."]}}